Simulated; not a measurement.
{"formula": "Mo2Fe6P3", "space_group": "Pmmn", "property": "Bader charges", "method": {"name": "r²SCAN, with Bader's analysis of the density", "program": "our DFT code", "known_error": "In our tests on over 100 crystals, our DFT code's and VASP's mean charges of an element differed by 0.01 e in the median, and by about 0.3 e at most, in perchlorates, where our DFT code's match a calculation with all the electrons."}, "notes": ["Sites are numbered by element in the order of the structure's list, and are given only where an element's atoms differ by 0.05 e or more.", "A Bader charge is not an oxidation state: in a salt it's usually smaller, and in an alloy it also counts how the atoms share the space.", "Our own script averages the atoms' charges, and gives any maximum of the density on a bond between two like atoms of a non-metal or metalloid to those atoms.", "Electrons between the atoms, as in an electride, count as an atom's unless the density has a maximum there.", "The remaining notes are on the crystal's structure and ground state.", "r²SCAN puts the magnetic metals Cr, Fe and Co too low in energy beside many of their compounds, so one that has been made can seem unstable, most of all where that element is among its competing phases.", "r²SCAN can give a metal moments that are too large, or that the real one lacks, and can choose the wrong order."], "caution": "The crystal's structure or ground state is in some doubt; see the notes after the results.", "structure": {"origin_choice": 2, "cell": {"a": 3.333, "b": 13.343, "c": 5.961}, "sites": [["Mo", "4e", 0.25, 0.0763, 0.1152], ["Fe", "2a", 0.25, 0.25, 0.7199], ["Fe", "2b", 0.25, 0.75, 0.9382], ["Fe", "4e", 0.25, 0.0412, 0.6259], ["Fe", "4e", 0.25, 0.6526, 0.5499], ["P", "2a", 0.25, 0.25, 0.2955], ["P", "4e", 0.25, 0.6185, 0.1679]], "relaxed_in": "r²SCAN", "starting_structure": "a guess, made by putting other elements into another crystal's structure, and relaxing or resizing it with learned potentials"}, "values": {"mean_charges_e": {"Mo": 0.68, "Fe": 0.27, "P": -0.99}, "charges_of_unlike_sites_e": {"Fe1": 0.63, "Fe2": 0.18, "Fe3": 0.19, "Fe4": 0.21, "P1": -0.94, "P2": -1.02}, "mean_basin_volumes_Å3": {"Mo": 14.0, "Fe": 10.5, "P": 13.9}}, "ground_state": {"method": "r²SCAN", "program": "our DFT code", "energy_above_hull_meV_per_atom": 62, "magnetic_order": "ferromagnetic", "kind_of_order_is_decided_in_this_method": false}, "notes_on_the_results": {"notes": ["The remaining notes are on the crystal's structure and ground state.", "The magnetic order is undecided, since the lowest states are too close to rank with confidence."]}, "run_times": {"this_property": ["Our DFT code, r²SCAN single point with Bader charges (22 atoms, 360 k-points, spin-polarised): 2.7 min on 16 vCPUs (Intel Xeon)."]}}